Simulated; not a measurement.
{"formula": "MnSb4O12", "space_group": "P1", "property": "effective masses", "method": {"name": "r²SCAN+U without spin–orbit coupling or phonons, as the bare bands' conductivity masses, averaged over each edge's carriers at 300 K", "program": "The DFT code and BoltzTraP2 26.3.1"}, "notes": ["A carrier's mass is the harmonic mean over directions.", "The distance to the next band is the least at one k-point, among the states within 0.1 eV of the edge.", "The moments are held in their order, which a real crystal may have lost at 300 K. Another order, even of nearly the same energy, can halve or double a heavy mass.", "The calculated cell is nearly 4 copies of a smaller one. That folds the bands, so the next band can be the same one, brought from another wavevector.", "These masses can depend strongly on the U, and with the same U two codes differed by a quarter in one of our tests. Real carriers in such a crystal may hop as small polarons, which are left out.", "The remaining notes are on the crystal's structure and ground state.", "In our tests on oxides, the gap in r²SCAN with a U missed measured ones by 0.5 eV on average, and was about as often too wide as too narrow.", "r²SCAN+U can choose the wrong magnetic order, or give one to a crystal that really has none."], "caution": "Some of these results are doubtful; see the notes after them.", "structure": {"cell": {"a": 4.995, "b": 5.426, "c": 7.442, "alpha": 95.66, "beta": 90.75, "gamma": 90.9}, "sites": [["Mn", "1a", -0.0003, 0.0006, 0.0001], ["Sb", "1a", 0.0006, 0.3882, 0.3203], ["Sb", "1a", 0.4939, 0.8562, 0.7846], ["Sb", "1a", 0.5072, 0.8647, 0.3096], ["Sb", "1a", 0.9879, 0.3901, 0.789], ["O", "1a", 0.1522, 0.379, 0.562], ["O", "1a", 0.1692, 0.7032, 0.8907], ["O", "1a", 0.1744, 0.05, 0.2238], ["O", "1a", 0.285, 0.1589, 0.8849], ["O", "1a", 0.3128, 0.5575, 0.2323], ["O", "1a", 0.3544, 0.8856, 0.5512], ["O", "1a", 0.6519, 0.5333, 0.7379], ["O", "1a", 0.661, 0.8595, 0.0447], ["O", "1a", 0.6871, 0.185, 0.3682], ["O", "1a", 0.8226, 0.6941, 0.3755], ["O", "1a", 0.8353, 0.0385, 0.7666], ["O", "1a", 0.8841, 0.3243, 0.047]], "relaxed_in": "r²SCAN+U (U = 1.7 eV on Mn)", "starting_structure": "a calculated one from the Materials Project"}, "values": {"electron_mass_mₑ": 5.3, "electron_masses_by_direction_mₑ": {"at 16° from [011]": 2.4, "at 11° from [01−1]": 10, "at 11° from a": 21}, "electron_density_of_states_mass_mₑ": 6.5, "effective_density_of_conduction_states_at_300_K_per_cm3": 4.1e+20, "distance_to_the_next_conduction_band_of_its_spin_eV": 0.07, "hole_mass_mₑ": 7.8, "hole_masses_by_direction_mₑ": {"at 16° from a": 5.1, "at 16° from the normal to the ac plane": 6.3, "at 3° from c": 33}, "hole_density_of_states_mass_mₑ": 9.2, "effective_density_of_valence_states_at_300_K_per_cm3": 7e+20, "distance_to_the_next_valence_band_of_its_spin_eV": 0.0}, "ground_state": {"method": "r²SCAN+U", "program": "dft", "energy_above_hull_meV_per_atom": 50, "magnetic_order": "antiferromagnetic"}, "notes_on_the_results": {"on_the_method": {"known_error": "We have no test on magnets or on bands as narrow as its electrons' and holes', whose masses depend strongly on the functional and the U, and whose real carriers often hop as small polarons."}}, "run_times": {"this_property": ["r²SCAN+U single point with band energies, 6 runs (34 atoms, 100 k-points, spin-polarised): from 54 s (bands at 1 k-point) to 5.0 min (bands at 320 k-points) on 16 vCPUs (AMD EPYC), summing to 19 min.", "BoltzTraP2, band interpolation and Boltzmann transport (34 atoms, 18 bands, 551 irreducible k-points): 13 s on 4 vCPUs (AMD EPYC).", "Together these used 5.2 vCPU-hours."]}}